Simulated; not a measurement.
{"formula": "Mo2BC", "space_group": "Cmcm", "property": "relaxed structure and formation energy", "method": {"name": "r²SCAN", "program": "dft", "known_error": "On alloys and other crystals with few anions or none in our tests, it missed measured formation enthalpies by 0.05 eV per atom and volumes by 1.5% on average. Its competing phases and elements may have used one too. Put on one zero, their energies agreed within 0.13 meV per atom in nine of ten, but about one magnetic run in fifty ended in another state."}, "notes": ["A learned potential took the relaxation's first steps, and DFT finished it. No distortion of lower symmetry was looked for, except any that an order of spins or orbitals brings, so the crystal may be unstable against one.", "The hull is built from a list of measured and predicted phases of these elements, in the same method. Most of those were relaxed by a learned potential and then loosely by DFT, which in a few left the potential's cell as it was.", "In our tests the cohesive energies of 22 transition metals missed by 0.4 eV per atom on average, and a compound carries its elements' errors in proportion.", "The states at the Fermi level are averaged over about 0.1 eV.", "A label such as Mo1 counts that element's sites, in the structure's order.", "The formation energy is relative to bcc Mo, α-rhombohedral B and graphite.", "Our list of phases has no other structure of this formula, so none was compared."], "structure": {"cell": {"a": 3.098, "b": 17.408, "c": 3.065}, "sites": [["Mo", "4c", 0, 0.0718, 0.25], ["Mo", "4c", 0, 0.3153, 0.25], ["B", "4c", 0, 0.4716, 0.25], ["C", "4c", 0, 0.1914, 0.25]], "relaxed_in": "r²SCAN", "before_relaxation": {"source": "a calculated one from the Materials Project", "space_group": "Cmcm", "cell": {"a": 3.115, "b": 17.541, "c": 3.077}, "sites": [["Mo", "4c", 0, 0.0719, 0.25], ["Mo", "4c", 0, 0.3145, 0.25], ["B", "4c", 0, 0.4721, 0.25], ["C", "4c", 0, 0.1912, 0.25]]}}, "values": {"formation_energy_eV_per_atom": -0.279, "energy_above_hull_meV_per_atom": 63, "cohesive_energy_eV_per_atom": 6.55, "band_gap_eV": 0.0, "states_at_fermi_level_per_eV_per_atom": 0.36, "unenhanced_sommerfeld_coefficient_mJ_per_K2_per_mol_of_atoms": 0.86, "density_g_per_cm3": 8.63, "volume_Å3_per_atom": 10.33, "magnetic_order": "none", "dimensions_of_bonding": 3, "is_polar": false, "nearest_neighbours_Å": {"B–B": 1.82, "Mo–C": 2.08}, "neighbours": {"Mo1": "1 C at 2.08 Å, 6 B (4 at 2.31 and 2 at 2.33 Å) and 10 Mo (6 at 2.93, 2 at 3.06 and 2 at 3.10 Å)", "Mo2": "5 C (1 at 2.16 and 4 at 2.18 Å), 1 B at 2.72 Å and 12 Mo at 2.93 to 3.15 Å [MoC₅B octahedron, uneven bonds, angles 87 to 93°]", "B": "2 B at 1.82 Å (114° apart) and 7 Mo (4 at 2.31, 2 at 2.33 and 1 at 2.72 Å)", "C": "6 Mo (1 at 2.08, 1 at 2.16 and 4 at 2.18 Å)"}, "lowest_mixture_of_other_formulas": [{"formula": "MoB", "space_group": "I4_1/amd", "share_of_atoms": 0.5, "formation_energy_eV_per_atom": -0.525, "structure_is_from": "the Materials Project"}, {"formula": "MoC", "space_group": "P-6m2", "share_of_atoms": 0.5, "formation_energy_eV_per_atom": -0.159, "structure_is_from": "the Materials Project"}], "energy_above_that_mixture_meV_per_atom": 63}, "measured": ["The measured superconducting critical temperature is about 7.2 K, by magnetisation, on a polycrystal (Escamilla et al., Journal of Materials Science, 2016).", "Measured: Sommerfeld coefficient 2.12 mJ/(K²·mol of atoms) (complex orthorhombic, nominal composition).", "Measured: band gap 0 eV (a metal, no gap).", "Measured: density 8.74 g/cm³ (from unit cell)."], "notes_on_the_results": {"notes": ["Through its 1 C, Mo1 shares corners with 5 Mo (Mo–C–Mo 87 to 180°). Through its 5 C, Mo2 shares edges with 8 Mo, and corners with 9 Mo (Mo–C–Mo 87 to 180°). That count leaves out B.", "The relaxed crystal is itself among the listed phases, one from the Materials Project, and the Materials Project or the COD lists a sample in its space group.", "No lower state came from starting with parallel or opposed spins."]}, "run_times": {"relaxation_and_ground_state": ["r²SCAN single point, 13 runs: from 5 s (8 atoms, 384 k-points, light settings) to 32 s (16 atoms, 240 k-points, spin-polarised, light settings) on 4 vCPUs, summing to 3.1 min.", "r²SCAN relaxation, 2 runs (8 atoms): 14 s (1,056 k-points, 4 steps) and 23 s (560 k-points, 6 steps) on 4 vCPUs.", "r²SCAN single point with band energies (8 atoms, 640 k-points, bands at 418 k-points): 16 s on 4 vCPUs (Intel Xeon 6975P-C).", "Together these used 16 vCPU-minutes."]}}